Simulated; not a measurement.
{"formula": "Na2SiO2(OH)2·5H2O", "space_group": "P2_1", "property": "electric field gradients and quadrupole couplings", "method": {"name": "r²SCAN+rVV10", "program": "dft", "known_error": "In our tests on 74 crystals, 83 quadrupole couplings of various elements lay typically 10% from the measured ones, and within 25% four times in five, though small ones can be far off."}, "notes": ["The gradients are for atoms at rest. Vzz is the tensor's principal value of largest size. A coupling is the size of eQVzz/h, for the isotope's tabulated quadrupole moment Q (Stone, IAEA, INDC(NDS)-0833, 2021). A site's number counts its element's sites in the structure's order.", "Our tests had no ²H. Where water or a CH₃, NH₃ or NH₄ group turns, a measured coupling is an average, and can be far smaller.", "The remaining notes are on the crystal's structure and ground state.", "The gap in r²SCAN+rVV10 is typically 20 to 30% too narrow, by our tests."], "caution": "Some of these results are doubtful; see the notes after them.", "values": {"sites": {"Na1": {"Vzz_1e21_V_per_m2": -1.06, "asymmetry": 0.83, "Vzz_axis": "towards a neighbouring O", "isotope": "23Na", "quadrupole_coupling_size_MHz": 2.67, "highest_NQR_line_MHz": 1.48}, "Na2": {"Vzz_1e21_V_per_m2": -0.6, "asymmetry": 0.35, "Vzz_axis": "towards a neighbouring O", "isotope": "23Na", "quadrupole_coupling_size_MHz": 1.52, "highest_NQR_line_MHz": 0.776}, "H1": {"Vzz_1e21_V_per_m2": 2.6, "asymmetry": 0.12, "isotope": "2H", "quadrupole_coupling_size_MHz": 0.18, "highest_NQR_line_MHz": 0.14}, "H2": {"Vzz_1e21_V_per_m2": 3.01, "asymmetry": 0.1, "isotope": "2H", "quadrupole_coupling_size_MHz": 0.208, "highest_NQR_line_MHz": 0.161}, "H3": {"Vzz_1e21_V_per_m2": 3.03, "asymmetry": 0.11, "isotope": "2H", "quadrupole_coupling_size_MHz": 0.209, "highest_NQR_line_MHz": 0.163}, "H4": {"Vzz_1e21_V_per_m2": 3.57, "asymmetry": 0.1, "isotope": "2H", "quadrupole_coupling_size_MHz": 0.247, "highest_NQR_line_MHz": 0.191}, "H5": {"Vzz_1e21_V_per_m2": 2.75, "asymmetry": 0.14, "isotope": "2H", "quadrupole_coupling_size_MHz": 0.19, "highest_NQR_line_MHz": 0.149}, "H6": {"Vzz_1e21_V_per_m2": 3.38, "asymmetry": 0.06, "isotope": "2H", "quadrupole_coupling_size_MHz": 0.234, "highest_NQR_line_MHz": 0.179}, "H7": {"Vzz_1e21_V_per_m2": 2.99, "asymmetry": 0.1, "isotope": "2H", "quadrupole_coupling_size_MHz": 0.207, "highest_NQR_line_MHz": 0.16}, "H8": {"Vzz_1e21_V_per_m2": 2.35, "asymmetry": 0.07, "isotope": "2H", "quadrupole_coupling_size_MHz": 0.162, "highest_NQR_line_MHz": 0.125}, "H9": {"Vzz_1e21_V_per_m2": 3.36, "asymmetry": 0.12, "isotope": "2H", "quadrupole_coupling_size_MHz": 0.232, "highest_NQR_line_MHz": 0.181}, "H10": {"Vzz_1e21_V_per_m2": 3.48, "asymmetry": 0.13, "isotope": "2H", "quadrupole_coupling_size_MHz": 0.241, "highest_NQR_line_MHz": 0.188}, "H11": {"Vzz_1e21_V_per_m2": 3.87, "asymmetry": 0.11, "isotope": "2H", "quadrupole_coupling_size_MHz": 0.267, "highest_NQR_line_MHz": 0.208}, "H12": {"Vzz_1e21_V_per_m2": 3.12, "asymmetry": 0.15, "isotope": "2H", "quadrupole_coupling_size_MHz": 0.215, "highest_NQR_line_MHz": 0.17}, "Si": {"Vzz_1e21_V_per_m2": -2.82, "asymmetry": 0.44}, "O1": {"Vzz_1e21_V_per_m2": -10.5, "asymmetry": 0.98, "isotope": "17O", "quadrupole_coupling_size_MHz": 6.49, "highest_NQR_line_MHz": 1.72}, "O2": {"Vzz_1e21_V_per_m2": 3.99, "asymmetry": 0.21, "isotope": "17O", "quadrupole_coupling_size_MHz": 2.47, "highest_NQR_line_MHz": 0.734}, "O3": {"Vzz_1e21_V_per_m2": 11.5, "asymmetry": 0.56, "isotope": "17O", "quadrupole_coupling_size_MHz": 7.13, "highest_NQR_line_MHz": 2.03}, "O4": {"Vzz_1e21_V_per_m2": -12.2, "asymmetry": 0.9, "isotope": "17O", "quadrupole_coupling_size_MHz": 7.52, "highest_NQR_line_MHz": 2.02}, "O5": {"Vzz_1e21_V_per_m2": 9.29, "asymmetry": 0.48, "isotope": "17O", "quadrupole_coupling_size_MHz": 5.75, "highest_NQR_line_MHz": 1.65}, "O6": {"Vzz_1e21_V_per_m2": -11.4, "asymmetry": 0.98, "isotope": "17O", "quadrupole_coupling_size_MHz": 7.04, "highest_NQR_line_MHz": 1.87}, "O7": {"Vzz_1e21_V_per_m2": -13.6, "asymmetry": 0.8, "isotope": "17O", "quadrupole_coupling_size_MHz": 8.41, "highest_NQR_line_MHz": 2.3}, "O8": {"Vzz_1e21_V_per_m2": -13.7, "asymmetry": 0.88, "isotope": "17O", "quadrupole_coupling_size_MHz": 8.49, "highest_NQR_line_MHz": 2.29}, "O9": {"Vzz_1e21_V_per_m2": 3.88, "asymmetry": 0.22, "isotope": "17O", "quadrupole_coupling_size_MHz": 2.4, "highest_NQR_line_MHz": 0.715}}}, "structure": {"cell": {"a": 6.234, "b": 5.846, "c": 11.189, "beta": 101.89}, "sites": [["Na", "2a", 0.0754, 0, 0.1348], ["Na", "2a", 0.431, 0.0289, 0.3842], ["H", "2a", 0.0272, 0.2352, 0.6867], ["H", "2a", 0.0311, 0.4798, 0.6267], ["H", "2a", 0.0962, 0.4131, 0.2721], ["H", "2a", 0.1563, 0.7348, 0.498], ["H", "2a", 0.1876, 0.7992, 0.6366], ["H", "2a", 0.2912, 0.2797, 0.0075], ["H", "2a", 0.3038, 0.414, 0.2076], ["H", "2a", 0.3168, 0.6562, 0.9935], ["H", "2a", 0.3381, 0.1132, 0.6334], ["H", "2a", 0.4297, 0.5452, 0.3758], ["H", "2a", 0.4292, 0.5284, 0.8456], ["H", "2a", 0.462, 0.7873, 0.1605], ["Si", "2a", 0.2913, 0.9841, 0.8729], ["O", "2a", 0.067, 0.8708, 0.343], ["O", "2a", 0.166, 0.0088, 0.7329], ["O", "2a", 0.1856, 0.1815, 0.9531], ["O", "2a", 0.2011, 0.6707, 0.5801], ["O", "2a", 0.2285, 0.7265, 0.9163], ["O", "2a", 0.2438, 0.3479, 0.2755], ["O", "2a", 0.4486, 0.1426, 0.5841], ["O", "2a", 0.4543, 0.9496, 0.1835], ["O", "2a", 0.4457, 0.5133, 0.1023]], "relaxed_in": "r²SCAN+rVV10", "starting_structure": "a measured one from the Crystallography Open Database"}, "ground_state": {"method": "r²SCAN+rVV10", "program": "dft", "energy_above_hull_meV_per_atom": 0, "magnetic_order": "none"}, "notes_on_the_results": {"notes": ["Where the asymmetry is near 1, Vzz's sign and axis say little.", "The remaining notes are on the crystal's structure and ground state.", "Its volume ends 6% smaller than in the measured structure from which it began. The calculation leaves out thermal and zero-point expansion."]}, "run_times": {"this_property": ["r²SCAN+rVV10 single point with electric field gradients (48 atoms, 96 k-points): 21 s on 16 vCPUs (AMD EPYC)."]}}